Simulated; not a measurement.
{"formula": "Mg3Pd5Ag", "space_group": "P6_3/mcm", "property": "Bader charges", "method": {"name": "r²SCAN, with Bader's analysis of the density", "program": "our DFT code", "known_error": "In our tests on over 100 crystals, our DFT code's and VASP's mean charges of an element differed by 0.01 e in the median, and by about 0.3 e at most, in perchlorates, where our DFT code's match a calculation with all the electrons."}, "notes": ["Sites are numbered by element in the order of the structure's list, and are given only where an element's atoms differ by 0.05 e or more.", "A Bader charge is not an oxidation state: in a salt it's usually smaller, and in an alloy it also counts how the atoms share the space.", "Our own script averages the atoms' charges, and gives any maximum of the density on a bond between two like atoms of a non-metal or metalloid to those atoms.", "Electrons between the atoms, as in an electride, count as an atom's unless the density has a maximum there."], "structure": {"cell": {"a": 7.748, "c": 5.443}, "sites": [["Mg", "6g", 0.3541, 0, 0.25], ["Pd", "4d", "1/3", "2/3", 0], ["Pd", "6g", 0.6814, 0, 0.25], ["Ag", "2b", 0, 0, 0]], "relaxed_in": "r²SCAN", "starting_structure": "a calculated one from the Alexandria database"}, "values": {"mean_charges_e": {"Mg": 1.59, "Pd": -0.91, "Ag": -0.25}, "charges_of_unlike_sites_e": {"Pd1": -0.75, "Pd2": -1.01}, "mean_basin_volumes_Å3": {"Mg": 5.5, "Pd": 21.4, "Ag": 18.1}}, "ground_state": {"method": "r²SCAN", "program": "our DFT code", "energy_above_hull_meV_per_atom": 46, "magnetic_order": "none"}, "run_times": {"this_property": ["Our DFT code, r²SCAN single point with Bader charges (18 atoms, 441 k-points): 22 s on 16 vCPUs (Intel Xeon)."]}}